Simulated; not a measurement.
{"formula": "Ti2NiIr2AuAl2", "space_group": "P-4m2", "property": "Mössbauer parameters", "of": {"nucleus": "197Au"}, "method": {"name": "r²SCAN", "program": "dft", "known_error": "Those of linear gold(I) were 11 to 38% too small, and those of square-planar gold(III) up to 1.9 mm/s off, most of all where the measured one is near zero. These runs use the DFT code's usual PAW data, as the ground state did."}, "notes": ["The hyperfine field rests on the calculated magnetic order, leaves out its orbital and dipolar parts, which can be as large, and isn't given as a value. It has hardly been tested at this nucleus, and may be several times off.", "Spin–orbit coupling is left out, which can move the gradients at and beside Ir and Au. In our tests it moved some heavy elements' by next to nothing, and Bi's in Bi₂Se₃ by over half.", "The gradients are those of the magnetic state, whose order, uneven filling of the orbitals or slight distortion can give a site a gradient or an asymmetry that the structure's symmetry forbids.", "The line was fitted to shifts from −1.47 to +2.45 mm/s, so one outside that range may be further off.", "The remaining notes are on the crystal's structure and ground state.", "r²SCAN can give a metal moments that are too large, or that the real one lacks, and can choose the wrong order."], "caution": "The crystal's structure or ground state is in some doubt; see the notes after the results.", "values": {"sites": {"Au": {"isomer_shift_mm_per_s": null, "quadrupole_splitting_mm_per_s": 1.0, "Vzz_1e21_V_per_m2": 9.45, "asymmetry": 0, "Vzz_axis": "along c", "contact_hyperfine_field_T": null}}}, "structure": {"cell": {"a": 4.032, "c": 7.068}, "sites": [["Ti", "2g", 0, 0.5, 0.2335], ["Ni", "1a", 0, 0, 0], ["Ir", "1b", 0.5, 0.5, 0], ["Ir", "1d", 0, 0, 0.5], ["Au", "1c", 0.5, 0.5, 0.5], ["Al", "2g", 0, 0.5, 0.7665]], "relaxed_in": "r²SCAN", "starting_structure": "a calculated one from the Open Quantum Materials Database"}, "ground_state": {"method": "r²SCAN", "program": "dft", "energy_above_hull_meV_per_atom": 89, "magnetic_order": "ferromagnetic", "kind_of_order_is_decided_in_this_method": false}, "notes_on_the_results": {"notes": ["The parameters are for atoms at rest. Velocities are for the γ ray of 77.3 keV. The splitting has the sign of eQVzz, for the ground level's tabulated quadrupole moment Q of +547 mb (Stone, IAEA, INDC(NDS)-0833, 2021).", "At Au the isomer shift comes out as +3.32 mm/s.", "At Au the calculation gives a contact hyperfine field of −8.0 T, counted as positive along the crystal's net spin moment.", "By Löwdin's projections in the DFT code, Au's d orbitals hold 9.51 electrons, and dxy + dx²−y² − (dxz + dyz)/2 − dz² is −0.07, with z along the axis of Vzz. These counts move charge from anions to cations, so they compare only between sites with like neighbours, and to about 0.03 electron. A positive imbalance makes Vzz more positive, but uneven p orbitals, which aren't counted, often outweigh it.", "The isomer shift is against a source in Pt, from the density at the nucleus by a straight line that is fitted to the measured shifts of 12 sites. It misses those by nearly a fifth of their range, so the shift isn't given as a value.", "The remaining notes are on the crystal's structure and ground state.", "The magnetic order is undecided, since the lowest states are too close to rank with confidence."]}, "run_times": {"this_property": ["r²SCAN single point with electric field gradients (8 atoms, 3,200 k-points, spin-polarised): 2.4 min on 4 vCPUs (Intel Xeon).", "r²SCAN single point with electric field gradients on a coarser k-mesh as a check (8 atoms, 1,536 k-points, spin-polarised): 3.7 min on 4 vCPUs (Intel Xeon).", "r²SCAN single point (8 atoms, 784 k-points, spin-polarised): 1.9 min on 4 vCPUs (Intel Xeon).", "Together these used 32 vCPU-minutes."]}}